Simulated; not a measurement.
{"formula": "TiNb", "space_group": "P4/nmm", "property": "optical response and colour of a metal", "method": {"name": "r²SCAN", "program": "dft", "known_error": "In our tests on 21 metals, its reflectance near 633 nm missed the measured one by 4 percentage points in the median, but by 19 to 28 in copper, TiN and AuAl₂, and in an earlier test by 38 in VN."}, "notes": ["The spectrum is that of independent particles, without local fields or spin–orbit coupling. The free electrons' damping isn't calculated, but taken as 0.1 eV. The transitions between bands are smeared by 0.1 eV, and their lifetimes, which would smooth peaks and dips, are left out.", "A reflectance is a flat surface's at normal incidence, and the colour is that of its mirror reflection in daylight. They and ε are means over polarisations. The film is free-standing and has that mean ε, and the sunlight is AM1.5G. The sphere is far smaller than the wavelength, and a value for a range is a mean over photon energy.", "These are the figures of the magnetic order that is given, and can change much with that order. The plasma energy and colour can be far off if the moments are false. Its magnetic order, with its orbitals, has less symmetry than the structure, and so adds to any difference between polarisations. Domains, or warmth, would average that part out.", "The lowest plasmon is taken as the first energy at which ε₁ rises through zero with an ε₂ under 2, or under 5 if that zero is sharp. The strongest peak of energy loss can lie far higher. Over 8 eV ε₁ often grazes zero, so the plasmon can be many eV wide, and another zero could have counted. Its energy hasn't been tested against measurement.", "The remaining notes are on the crystal's structure and ground state.", "r²SCAN can give a metal moments that are too large, or that the real one lacks, and can choose the wrong order."], "caution": "The crystal's structure or ground state is in some doubt; see the notes after the results.", "structure": {"origin_choice": 2, "cell": {"a": 3.308, "c": 6.484}, "sites": [["Ti", "2c", 0.25, 0.25, 0.1308], ["Nb", "2c", 0.25, 0.25, 0.6206]], "relaxed_in": "r²SCAN", "starting_structure": "a calculated one from the Open Quantum Materials Database"}, "values": {"unscreened_plasma_energy_of_free_electrons_eV": 5.19, "polarisation_of_plasmon_and_onset": "across c", "lowest_plasmon_eV": 10.29, "interband_onset_eV": null, "reflectance_percent": {"450 nm": 49, "550 nm": 51, "633 nm": 57, "650 nm": 59}, "permittivity_at_633_nm": {"ε1": -5.7, "ε2": 15}, "interband_ε2": {"0.5 eV": 109, "0.75 eV": 75, "1 eV": 54, "1.25 eV": 33, "1.5 eV": 22, "2 eV": 15, "3 eV": 16, "5 eV": 12}, "plasmonic_quality_−ε1/ε2_at_633_nm": 0.38, "colour_CIELAB": {"L*": 77, "a*": 4, "b*": 3, "C*": 5}, "sunlight_absorbed_by_an_opaque_piece_percent": 34, "daylight_through_a_10_nm_film_percent": 29, "width_of_hyperbolic_range_eV": null, "absorption_of_a_small_sphere_in_water_um2_per_um3": {"400 to 700 nm": 16, "700 to 1350 nm": 3.8}, "mean_interband_ε2_from_800_to_2500_nm": 54}, "ground_state": {"method": "r²SCAN", "program": "dft", "energy_above_hull_meV_per_atom": 45, "magnetic_order": "antiferromagnetic"}, "notes_on_the_results": {"notes": ["The free electrons' plasma energy is 5.19 eV (5.4 across c and 4.6 along c). The plasmon is given for light polarised across c, where the crystal conducts best. That polarisation's ε₁ first rises through zero at 2.21 eV, but with an ε₂ of 15 that is too damped to count as a plasmon. The lowest zero that is sharp, or has little loss, is the plasmon at 10.29 eV.", "Up to 8 eV, the mean ε₂ of the transitions between bands has local peaks of 19 at 3.9 eV and 4.7 at 7.3 eV. For light polarised across c, the ε₂ of the transitions between bands is already over 1 at 0.3 eV, the lowest energy that is looked at, so no onset is given. A clear window, in which it stays under 1 just above the plasmon, is looked for only where the plasmon lies under 5 eV.", "At 633 nm, depending on the polarisation, it reflects 54% across c and 64% along c, a contrast of 10 points.", "The absorption of a small sphere of it in water has no strong, clear peak between 0.5 and 5 eV, but rises to 37 μm² per μm³ by 5 eV. The sphere's plasmon needs ε₁ near −3.5 and a small ε₂.", "From 3.82 eV to 4.25 eV, ε₁ is negative for one polarisation and positive for another, and that is the widest of several such stretches. But to count as hyperbolic it has to be larger in size than ε₂ in both, and no such range is 0.05 eV wide. Within that stretch it comes nearest at 3.90 eV, where ε is −1.5 + 20i across c and 1.4 + 18i along c.", "The order of its spins splits polarisations that the structure makes alike, so its contrast between polarisations and any hyperbolic range may owe something to that order, and aren't given as values.", "The remaining notes are on the crystal's structure and ground state.", "Another structure of this formula, one from OQMD in space group P2_1/m, lies 5 meV per atom below the crystal.", "In its magnetic order, a distortion strains the crystal by up to 1.6%, which is averaged out in the structure that is given."]}, "run_times": {"this_property": ["r²SCAN single point with independent-particle optics (8 atoms, 1,400 k-points, 700-point k-mesh for the optics, 137 bands, k·p interpolation between the k-points, spin-polarised): 81 s on 16 vCPUs (Intel Xeon)."]}}